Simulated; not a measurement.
{"formula": "Y2Sc", "space_group": "Cm", "property": "plasma frequency and Fermi velocity", "method": {"name": "r²SCAN", "program": "The DFT code and BoltzTraP2 26.3.1", "known_error": "In our tests on 28 metals, its plasma frequencies missed the measured ones by 13% in the median and were mostly too high, most of all in the magnets Fe and FeSn, at 1.7 and 2.6 times the measured."}, "notes": ["BoltzTraP2 interpolated the bands from 845 irreducible k-points. The sums over the Fermi surface are at 300 K, without spin–orbit coupling. The plasma frequency is Drude's, unscreened. All electrons are taken to have one mean free path λ, which isn't calculated. Correlations that make electrons heavier are left out.", "These are the figures of the magnetic order that is given, and can change much with that order.", "The remaining notes are on the crystal's structure and ground state.", "r²SCAN can give a metal moments that are too large, or that the real one lacks, and can choose the wrong order."], "caution": "The crystal's structure or ground state is in some doubt; see the notes after the results.", "values": {"plasma_frequency_eV": 2.56, "rms_fermi_velocity_1e5_m_per_s": 3.01, "resistivity_times_mean_free_path_1e-16_ohm_m2": 23.8, "lowest_plasma_frequency_eV": 2.26, "highest_plasma_frequency_eV": 2.83, "resistivity_times_mean_free_path_along_best_axis_1e-16_ohm_m2": 20.5, "resistivity_times_mean_free_path_along_worst_axis_1e-16_ohm_m2": 29.5, "spin_polarisation_of_current_percent": 13}, "structure": {"cell": {"a": 12.925, "b": 3.537, "c": 8.35, "beta": 104.79}, "sites": [["Y", "2a", 0, 0, 0], ["Y", "2a", 0.0517, 0, 0.6049], ["Y", "2a", 0.3276, 0, 0.6683], ["Y", "2a", 0.669, 0, 0.3257], ["Sc", "2a", 0.3862, 0, 0.2703], ["Sc", "2a", 0.7246, 0, 0.9495]], "relaxed_in": "r²SCAN", "starting_structure": "a calculated one from the Alexandria database"}, "ground_state": {"method": "r²SCAN", "program": "dft", "energy_above_hull_meV_per_atom": 45, "magnetic_order": "ferromagnetic", "kind_of_order_is_decided_in_this_method": false}, "notes_on_the_results": {"notes": ["The plasma frequency is 2.83 eV at 4° from [10−1], 2.56 along b and 2.26 at 24° from the normal to the ab plane, with a root mean square of 2.56.", "The resistivity times λ is 20.5 × 10⁻¹⁶ Ω m² at 4° from [10−1], 23.0 along b and 29.5 at 24° from the normal to the ab plane, with a harmonic mean of 23.8.", "The mean plasma frequency is 1.93 eV for the majority spin and 1.69 eV for the minority spin, which add in squares. In these sums the two spins have 0.42 and 0.44 states per eV and atom, with root-mean-square velocities of 3.24 and 2.77 × 10⁵ m/s. With one relaxation time, the current's spin polarisation is 13%, in favour of the majority spin.", "The remaining notes are on the crystal's structure and ground state.", "Another structure of this formula, one from Alexandria in space group C2/m, lies 12 meV per atom below the crystal.", "The magnetic order is undecided, since the lowest states are too close to rank with confidence."]}, "run_times": {"this_property": ["r²SCAN single point with band energies, 5 runs (6 atoms, 480 k-points, spin-polarised): from 32 s (bands at 138 k-points) to 72 s (bands at 320 k-points) on 16 vCPUs, summing to 4.3 min.", "BoltzTraP2, band interpolation and Boltzmann transport, 3 runs (6 atoms, 13 bands): from 4 s (138 irreducible k-points) to 6 s (845 irreducible k-points) on 4 vCPUs (AMD EPYC), summing to 15 s.", "Together these used 71 vCPU-minutes."]}}